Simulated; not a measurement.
{"fragment": "RhCp(CO)2", "formula": "RhC7H5O2", "covered_by": "NH*, 14 in the cell, or 7.9 a nm²", "abbreviations": {"Cp": "cyclopentadienyl, C5H5"}, "face": "Rh(211)", "about": "Part of a network of reactions for the thermal atomic layer deposition of Rh on itself. The slab was cut from the crystal at rev-vdW-DF2's lattice (a = 3.811 Å), and is 8.4 Å thick, with its lowest 50% of atoms held. It has (111) terraces three atoms wide, between (100) steps. In rev-vdW-DF2's tests of this slab with Cl, CO and an adatom, a finer k-mesh than the energies' moved an energy of adsorption by up to 0.02 eV (1.3%), a wider cell (where the site was the same) by 0.006 eV (0.4%), and more held layers by 0.03 eV (1.7%), where the percentages are of those energies' mean size. The clean slab has no moment in rev-vdW-DF2, but r²SCAN+rVV10 has a magnetic state that is 2 meV an atom lower, which isn't used.", "method": "Plane-wave PAW DFT in our DFT code. rev-vdW-DF2 made the structures and vibrations, from starts that learned potentials proposed, and r²SCAN+rVV10, optB88-vdW and RPBE are single points on those structures. optB88-vdW is close kin to rev-vdW-DF2, so their agreement shows little. RPBE has no dispersion, so it binds large fragments too weakly, to the slab and to each other. A star marks what is adsorbed. Energies are electronic, with no zero-point energy unless they say so. PET-MAD ran with D3 dispersion. The slab is Rh120, with its lowest 60 atoms held, in a cell of 1.78 nm² by 27.5 Å, with a dipole correction. Its k-mesh is 2×2 shifted for structures and 2×2 shifted for energies, which are extrapolated from a Gaussian smearing of 0.2 eV. Each energy had a search for lower electronic states. rev-vdW-DF2's also tested for a magnet, and the other methods have spin only where it found one. In a bond or a structure the slab's atoms are marked (s) and the layer's (l), and z is from the slab's highest atom under the layer alone. Atoms count as bonded within 1.22 times the sum of their covalent radii plus 0.1 Å, and hollows of different stacking aren't told apart. Wavenumbers are with the slab held still, so by the reduced mass the stretch of a bond to one of its atoms is too low, by up to about half where that atom is much the lighter. The layer is held still too, so the stretch of a heavy atom's bond to one of its light atoms can be several times too low. The layer's copies are spectators, and whatever the equation names is added to them. Every structure has that same count, which stay whole on the slab but are arranged anew, and its energy is taken against the layer alone, as its own search arranged it, which needn't be the lowest way. What is added can squeeze the spectators into the rest of a small cell, which can cost more than on a wide face at this coverage. Only a metal atom that is added, bare or in a complex, may bond to spectators, and not if one of its ligands is their like. Any other bond to one counts as another species, and so as another step. Whether such a layer would form, or last at a process's temperature, isn't tested here.", "the_layer_alone_in_rev-vdW-DF2": {"copies_by_their_bonds": {"N to 3 Rh": 10, "N to 4 Rh": 4}}, "known_errors": ["Against 9 binding energies of H, O and small molecules on Ru, Rh and Ir, derived from measurements, the mean absolute error was 0.33 eV (29% of the mean size) in rev-vdW-DF2, 0.49 (43%) in r²SCAN+rVV10, 0.33 (29%) in optB88-vdW and 0.29 (25%) in RPBE. In rev-vdW-DF2, all of them were too strong. RPBE's error is mostly that of NH₃ and two alkanes, which it binds too weakly or not at all. In rev-vdW-DF2, 7 differences between them of over 0.2 eV (0.61 on average) were 25% off, and 100% had the right sign. So rev-vdW-DF2 missed our pass mark (0.2 eV and 25%, with differences under 50% off and 85% right in sign). Trends between faces are barely tested. No measured case had a halogen, a precursor or a large ligand, or was on Mo or a compound.", "In all 26 whole reactions that were checked against tabulated enthalpies (of metal halides, carbonyls and RuO₄), all four methods put the way from the gaseous precursor to the film too far uphill, by a mean 1.6 to 1.9 eV a molecule (47% to 57% of the mean size). Their spread doesn't show this error, and how it's shared among the steps is unknown.", "That check is of clean faces. Among spectators only two values were checked, water's binding among O on Ru and CO's barrier to burning among O on Rh (with 0.44 of a layer, against the measured 0.5), and the mean absolute error was 0.18 eV (20% of the mean size) in rev-vdW-DF2, 0.33 (37%) in r²SCAN+rVV10, 0.18 (21%) in optB88-vdW and 0.27 (30%) in RPBE. These are too few for a pass.", "A lower arrangement may exist. A fragment that is no step's reactant has seldom had such a start.", "Of 161 random states and tops on covered faces, a search twice as long from another seed found one lower by over 0.1 eV for 29 (18%), by 1.12 eV at most, and only a higher one for 25. It found one for 1 of the 2 that had none.", "In 14 random cases with no spin in the narrower cells, VASP's r²SCAN+rVV10 gave the saddles' heights over their two ends within 0.008 eV of this program's on average (1.0% of their mean size), and 0.04 eV at worst."], "search": "The learned potential PET-MAD relaxed 56 starts, and then 48 changes to the lowest. The starts brought the free molecule down onto the layer or into a hole in it, or took its poses from the clean face, so a lower form may lie behind a barrier. One more had DFT's state on the clean face, held while the spectators settled. Some were set aside, as it broke up (3 starts); two spectators came within bonding distance (3 starts). Another learned potential relaxed the lowest again. DFT relaxed 4 of the proposed structures.", "reaction": "RhCp(CO)2(g) → RhCp(CO)2*", "its_energy_eV": {"covered": {"rev-vdW-DF2": -2.98, "r²SCAN+rVV10": -3.75, "optB88-vdW": -2.85, "RPBE": -0.06, "range": "3.69 eV, 153% of their mean size (0.90 eV without RPBE)", "signs": "agree"}, "clean": {"rev-vdW-DF2": -4.8, "r²SCAN+rVV10": -5.38, "optB88-vdW": -4.64, "RPBE": -2.58}}, "rise_from_the_clean_face_eV": {"rev-vdW-DF2": 1.82, "r²SCAN+rVV10": 1.63, "optB88-vdW": 1.79, "RPBE": 2.52, "range": "0.89 eV, 46% of their mean size (0.19 eV without RPBE)", "signs": "agree"}, "entrance": "PET-MAD pressed the molecule through the layer onto the slab and lifted it off in several ways, and DFT relaxed only the highest point of the lowest one or two, with the height of its centre held and springs that keep its bonds from stretching far, which can raise it. A point whose layer then moved by over 0.8 Å is passed over, so the easiest way in may be lower. It lay 4.3 Å from the slab, and at -0.26 eV against the free molecule in rev-vdW-DF2. So no clear barrier over the gas was seen, but the potential may hide one further in.", "in_rev-vdW-DF2": {"bonded": "Rh to 5 Rh; C to 1 Rh (×7)", "bonded_on_the_clean_face": "Rh to 5 Rh; C to 1 Rh (×7)", "bonds_to_the_slab_Å": {"Rh1–Rh(s)": [2.62, 2.65, 2.66, 2.76, 2.77], "C2–Rh(s)": [2.22], "C4–Rh(s)": [2.14], "C6–Rh(s)": [2.17], "C8–Rh(s)": [2.19], "C10–Rh(s)": [2.15], "C12–Rh(s)": [1.97], "C14–Rh(s)": [1.97]}, "own_bonds_Å": {"Rh1–C2": 2.36, "Rh1–H3": 1.87, "C2–H3": 1.16, "C2–C4": 1.49, "C4–C6": 1.43, "C6–C8": 1.46, "C2–C10": 1.49, "C8–C10": 1.43, "Rh1–C12": 2.01, "C12–O13": 1.19, "Rh1–C14": 2.01, "C14–O15": 1.19}, "bader_charge_e": -0.71, "bader_charges_e": {"Rh1": 0.24, "C2": -0.14, "C4": -0.07, "C6": -0.08, "C8": -0.08, "C10": -0.07, "C12": 0.79, "O13": -1.13, "C14": 0.79, "O15": -1.13}, "work_function_eV": {"the_layer_alone": 3.48, "with_it": 3.87}, "wavenumbers_cm-1": "35 52 81 125 150 155 180 195 210 212 318 340 371 374 379 393 413 416 453 570 575 755 764 784 799 856 878 893 917 990 1000 1030 1149 1205 1221 1315 1339 1362 1732 1747 2353 3065 3079 3137 3142", "to_the_nearest_spectators_Å": ["H11–H(l) 1.96", "H5–H(l) 1.98", "C6–N(l) 3.07"], "structure_Å": "Rh1 0.00 0.00 0.64; C2 2.19 0.49 1.36; H3 1.25 0.31 2.00; C4 3.27 -0.49 1.66; H5 3.03 -1.50 1.98; C6 4.47 0.20 2.01; H7 5.32 -0.24 2.53; C8 4.18 1.64 1.99; H9 4.80 2.38 2.51; C10 2.81 1.81 1.64; H11 2.20 2.65 1.95; C12 -1.22 1.37 1.45; O13 -1.14 2.11 2.38; C14 -0.42 -1.81 1.40; O15 0.04 -2.49 2.26; Rh(s) 0.24 -1.33 -1.76; Rh(s) -0.33 1.35 -1.75; Rh(s) 2.10 0.45 -0.86; Rh(s) -2.38 0.93 -0.07; Rh(s) -1.73 -1.87 -0.06; Rh(s) 4.50 -0.38 -0.09; Rh(s) 3.98 2.17 -0.12; H(l) 1.34 4.33 1.42; H(l) 2.95 -3.40 1.41; N(l) 6.29 -1.22 -0.01"}, "doubts": ["Some of these results are doubtful; see the notes after them."], "notes_on_the_results": {"doubts": ["RhCp(CO)2* has a ring that lies on the surface, and holds its Rh by only one carbon, so it's well on the way to splitting.", "RhCp(CO)2* on the clean face is 0.55 eV higher in rev-vdW-DF2 in the lowest pose found with no bond past the usual limit.", "On PET-MAD 20 of 112 starts of RhCp(CO)2* on the clean face broke up, so it may split as it lands. Its state is only the lowest that stayed whole."]}, "run_times": ["a search for a fragment's layers with the learned potential PET-MAD (200 atoms): 6,459 s on 16 vCPUs (Intel Xeon).", "anneals by molecular dynamics, and relaxations with a learned potential, and not DFT (148 atoms): 104 s on one shared H100.", "relaxations with a learned potential, and not DFT, 2 runs (148 to 163 atoms): 1 to 2 s each on one shared H100.", "rev-vdW-DF2 relaxation of a slab in our DFT code, 8 runs (148 to 163 atoms): 178 to 1,842 s each on 16 vCPUs (AMD EPYC, Intel Xeon).", "rev-vdW-DF2 single point on a slab in our DFT code, with a search for lower electronic states, 7 runs (148 to 163 atoms): 104 to 2,606 s each on 16 vCPUs (AMD EPYC, Intel Xeon).", "a search for a fragment's poses with the learned potential PET-MAD (135 atoms): 2,460 s on 16 vCPUs (AMD EPYC).", "a search for a fragment's poses among spectators with the learned potential PET-MAD (163 atoms): 1,726 s on 16 vCPUs (AMD EPYC).", "a search for spectators' places around a held fragment with the learned potential PET-MAD (163 atoms): 359 s on 16 vCPUs (Intel Xeon).", "r²SCAN+rVV10 single point on a slab in our DFT code, with a search for lower electronic states, 4 runs (148 to 163 atoms): 378 to 606 s each on 16 vCPUs (Intel Xeon).", "optB88-vdW single point on a slab in our DFT code, with a search for lower electronic states, 4 runs (148 to 163 atoms): 116 to 209 s each on 16 vCPUs (AMD EPYC, Intel Xeon).", "RPBE single point on a slab in our DFT code, with a search for lower electronic states, 4 runs (148 to 163 atoms): 94 to 284 s each on 16 vCPUs (AMD EPYC, Intel Xeon).", "rev-vdW-DF2 force constants of an adsorbate by finite differences in our DFT code, 3 runs (163 atoms): 2,544 to 3,873 s each on 16 vCPUs (Intel Xeon).", "rev-vdW-DF2 relaxation with a molecule's height held in our DFT code, with the learned potential PET-MAD choosing the steps, 2 runs (163 atoms): 1,068 to 3,101 s each on 16 vCPUs (Intel Xeon)."]}